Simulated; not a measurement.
{"material": "amorphous As₂₁Ge₁₅Te₄₉Se₁₅", "nominal_atomic_percent": {"As": 21.0, "Ge": 15.0, "Se": 15.0, "Te": 49.0}, "how_its_cells_were_made": "A learned potential (a NEP) cooled 6 melts of about 100 atoms (starting temperature 1200 K) at 0.7 K/ps, under 0.3 GPa, and another, PET-MAD, annealed them. VASP, in r²SCAN+rVV10 without spin, then relaxed each glass's atoms and volume at 0 K. The melts were cooled under a load, which was chosen to bring six trial glasses near their measured densities. So fast a quench leaves more disorder than a real glass has, and the composition may really crystallise or unmix.", "cells": 6, "density": {"method": "The volume that VASP's r²SCAN+rVV10 gave after the learned potential's quench.", "known_error": "It was about 4% under the measured density in 32 chalcogenide glasses and films.", "g_per_cm3": 5.14}, "thermal_conductivity": {"method": "Calculated by the harmonic theory of Allen and Feldman, in r²SCAN+rVV10 without spin, by our plane-wave PAW DFT code. That relaxed each cell's atoms again at its volume, to 0.003 eV/Å, and found its force constants by perturbation theory, at 300 eV and Γ. They were interpolated to 4×4×4 wavevectors, with the long-ranged forces of the Born charges. Those forces are left out in cells 1, 2, 4, 5 and 6, where the filled and empty levels at that k-point, which may be a defect's, lie within 0.5 eV, and the levels there are smeared by 0.05 eV. A mode's diffusivity sums its couplings to the others by the heat flux, and we gave that sum's delta function a Gaussian's standard deviation of 0.3 to 0.32 meV, which is four spacings of the lower half of the modes. The modes have Bose–Einstein statistics, and the structure is frozen at every temperature. Anharmonicity, the long free paths of sound waves, any electrons' heat and a film's interfaces are left out.", "known_error": "It usually reads low, and it failed its check on changes. For about 35 chalcogenide glasses and films at room temperature, it gave a median of about 0.75 of the measured value, and 0.6 to 1.15 for eight in ten. Most bulk selenides read about 0.7, as did Ge₂Sb₂Te₅, the best-measured film, while one laboratory's films and two Te-rich glasses mostly read high. It followed the changes among bulk Ge–Ga–Se glasses, but among like tellurides it did worse than assuming none. Other temperatures are unchecked, and many such glasses soften or crystallise below 600 K.", "numerical_tests": "In tests on about ten chalcogenide cells, another k-point moved the value at 300 K by up to 4%, and the recommended 500 eV by about 1% at most. Leaving out the Born charges' forces lowered it by 2 to 6%. VASP's force constants, with our own sum, gave 7% more in one cell. Twice the atoms moved GeSe₂'s by −1 ± 3%.", "cautions": ["Some of these results are doubtful; see the notes after them."], "at_300_k_w_per_m_k": 0.127, "its_standard_error_over_the_cells": 0.003, "by_cell_at_300_k_w_per_m_k": {"1": 0.124, "2": 0.121, "3": 0.122, "4": 0.124, "5": 0.133, "6": 0.139}, "thermal_diffusivity_at_300_k_mm2_per_s": 0.104, "by_temperature_w_per_m_k": {"100 K": 0.12, "150 K": 0.124, "200 K": 0.126, "250 K": 0.127, "300 K": 0.127, "400 K": 0.128, "500 K": 0.128, "600 K": 0.128}, "notes_on_the_results": {"cautions": ["In cell 5, some interpolated modes away from Γ are imaginary, and are left out."]}}, "minimum_thermal_conductivity": {"method": "Cahill and Pohl's formula, for comparison, with the speeds of sound from Voigt's averages of VASP's r²SCAN+rVV10 elastic constants. For those a learned potential proposed how the ions follow a strain.", "known_error": "It reads high. For about 35 chalcogenides, the value at 300 K was a median 1.3 times the measured one, and 1.1 to 2.1 for eight in ten. Such cells' Young's moduli average about 14% under the measured ones, so the speeds are probably a little low.", "longitudinal_and_transverse_speeds_km_per_s": [2.25, 1.22], "at_300_k_w_per_m_k": 0.25, "at_high_temperature_w_per_m_k": 0.26}, "thermodynamics": {"method": "Our harmonic sums over the same r²SCAN+rVV10 modes of our DFT code, at constant volume.", "known_error": "They weren't checked against measurements. They leave out anharmonicity, expansion, the glass transition and the configurational entropy.", "heat_capacity_j_per_g_k": {"100 K": 0.188, "150 K": 0.215, "200 K": 0.228, "250 K": 0.234, "300 K": 0.238, "400 K": 0.242, "500 K": 0.244, "600 K": 0.245}, "vibrational_entropy_at_300_k_j_per_k_and_mole_of_atoms": 45.5, "zero_point_energy_mev_per_atom": 22.3}, "vibrations": {"method": "Our sums over the same harmonic r²SCAN+rVV10 modes and Allen–Feldman diffusivities of our DFT code, with the cells pooled. A participation ratio is 1 where all atoms share a mode's energy equally.", "known_error": "They weren't checked against measurements. In four cells of various glasses, VASP's wavenumbers agreed within about 5 cm⁻¹ (root mean square). So small a cell describes the lowest band poorly, and overstates a localised mode's participation ratio.", "columns": ["per cent of the modes", "their mean diffusivity in mm²/s", "per cent of the conductivity at 300 K", "their mean participation ratio at Γ", "per cent of the infrared intensity at Γ, by the Born charges of cell 3"], "by_wavenumber_per_cm": {"0 to 20": [3.1, 0.453, 14.1, 0.38, 0.7], "20 to 40": [11.2, 0.26, 28.9, 0.43, 2.4], "40 to 60": [14.2, 0.179, 25.1, 0.43, 4.7], "60 to 80": [13.7, 0.128, 17.3, 0.43, 5.8], "80 to 100": [10.4, 0.078, 8.0, 0.37, 4.2], "100 to 120": [5.7, 0.034, 1.9, 0.21, 2.8], "120 to 140": [3.5, 0.015, 0.5, 0.11, 3.0], "140 to 160": [4.9, 0.016, 0.7, 0.1, 8.4], "160 to 180": [5.7, 0.012, 0.7, 0.08, 9.3], "180 to 200": [6.5, 0.013, 0.8, 0.09, 10.2], "200 to 220": [6.7, 0.012, 0.7, 0.08, 15.8], "220 to 240": [6.3, 0.014, 0.8, 0.09, 11.6], "240 to 260": [4.5, 0.008, 0.3, 0.07, 11.1], "260 to 280": [2.8, 0.005, 0.1, 0.05, 9.2], "280 to 300": [0.9, 0.001, 0.0, 0.04, 0.7]}}, "run_times": ["r²SCAN+rVV10 relaxation, perturbation theory and Allen–Feldman sums in our DFT code, 5 runs (98 to 102 atoms): 990 to 3,080 s each on 16 vCPUs (AMD EPYC).", "r²SCAN+rVV10 relaxation, perturbation theory with a field and Allen–Feldman sums in our DFT code (98 atoms): 1,078 s on 16 vCPUs (AMD EPYC)."]}